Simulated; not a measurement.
{"formula": "C24H12Br2O6", "space_group": "P-1", "property": "Bader charges", "method": {"name": "r²SCAN+rVV10, with Bader's analysis of the density", "program": "our DFT code", "known_error": "In our tests on over 100 crystals, our DFT code's and VASP's mean charges of an element differed by 0.01 e in the median, and by about 0.3 e at most, in perchlorates, where our DFT code's match a calculation with all the electrons."}, "notes": ["Sites are numbered by element in the order of the structure's list, and are given only where an element's atoms differ by 0.05 e or more.", "A Bader charge is not an oxidation state: in a salt it's usually smaller, and in an alloy it also counts how the atoms share the space.", "Our own script averages the atoms' charges, and gives any maximum of the density on a bond between two like atoms of a non-metal or metalloid to those atoms.", "The remaining notes are on the crystal's structure and ground state.", "In a crystal of molecules, the gap in r²SCAN+rVV10 was typically 35 to 45% narrower than by G₀W₀ in our tests."], "values": {"mean_charges_e": {"C": 0.23, "H": 0.13, "O": -1.16, "Br": -0.05}, "charges_of_unlike_sites_e": {"C1": 0.44, "C2": 0.48, "C3": 0.44, "C4": 0.03, "C5": 0.43, "C6": 0.04, "C7": 0.03, "C8": -0.06, "C9": 0.44, "C10": 0.03, "C11": 0.42, "C12": 0.05}, "mean_basin_volumes_Å3": {"C": 10.5, "H": 6.0, "O": 14.1, "Br": 35.3}}, "structure": {"cell": {"a": 6.516, "b": 7.275, "c": 11.81, "alpha": 72.85, "beta": 82.45, "gamma": 65.58}, "sites": [["C", "2i", 0.024, 0.0147, 0.1381], ["C", "2i", 0.1705, 0.2005, 0.4114], ["C", "2i", 0.1501, 0.1489, 0.727], ["C", "2i", 0.1714, 0.8333, 0.8382], ["C", "2i", 0.1477, 0.4851, 0.8746], ["C", "2i", 0.2434, 0.6083, 0.8927], ["C", "2i", 0.2879, 0.9413, 0.7489], ["C", "2i", 0.3537, 0.0522, 0.3758], ["C", "2i", 0.3828, 0.3578, 0.3049], ["C", "2i", 0.4252, 0.4714, 0.9752], ["C", "2i", 0.4226, 0.2769, 0.9984], ["C", "2i", 0.4964, 0.1516, 0.3064], ["H", "2i", 0.0227, 0.1976, 0.4636], ["H", "2i", 0.0069, 0.5173, 0.8225], ["H", "2i", 0.1601, 0.0192, 0.0766], ["H", "2i", 0.1603, 0.2884, 0.6673], ["H", "2i", 0.4178, 0.4951, 0.2643], ["H", "2i", 0.4788, 0.8738, 0.9448], ["O", "2i", 0.0387, 0.8225, 0.2044], ["O", "2i", 0.1868, 0.3891, 0.3682], ["O", "2i", 0.2554, 0.2832, 0.9377], ["Br", "2i", 0.3978, 0.7702, 0.4097]], "relaxed_in": "r²SCAN+rVV10", "starting_structure": "a measured one from the Crystallography Open Database"}, "ground_state": {"method": "r²SCAN+rVV10", "program": "our DFT code", "energy_above_hull_meV_per_atom": 394, "magnetic_order": "none"}, "run_times": {"this_property": ["Our DFT code, r²SCAN+rVV10 single point with Bader charges (44 atoms, 90 k-points): 35 s on 16 vCPUs (AMD EPYC)."]}}